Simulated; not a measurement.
{"formula": "Mg3In", "space_group": "Pm-3m", "property": "surface energy and work function", "of": {"face": "(1 1 0)", "termination": "half a plane of MgIn, with 2 Mg at 1.58 Å beneath it as cut"}, "method": {"name": "r²SCAN on a slab", "program": "dft", "known_error": "In our r²SCAN tests, work functions were 0.2 eV too low on average and up to 0.7 (37 faces of 16 crystals), and five elements' mean surface energies within 21% of measurement; compounds' are untested."}, "notes": ["The surface stress is rough: in our test on one face of a metal, it went from 0.8 to 1.9 N/m with the mesh and the thickness.", "The cut leaves half of one plane on each side, and a face that ends in a whole plane can have very different values.", "The cut breaks 21.3 Mg–In (3.16 Å) and 21.3 Mg–Mg (3.16 Å) bonds per nm², for the two new faces together.", "The slab is bare and stoichiometric. A learned potential (PET-OMat) chose its cut and starting positions, from which r²SCAN relaxed it. A reconstruction may have been missed, and no other thickness was tried."], "structure": {"cell": {"a": 4.464}, "sites": [["Mg", "3c", 0, 0.5, 0.5], ["In", "1a", 0, 0, 0]], "relaxed_in": "r²SCAN", "starting_structure": "a calculated one from the Materials Project", "slab": {"atoms": 40, "thickness_A": 15.8, "surface_cell": {"a": 6.31, "b": 8.93, "gamma": 90.0}}}, "values": {"surface_energy_J_per_m2": 0.71, "work_function_eV": 3.76, "tensile_surface_stress_averaged_over_directions_N_per_m": 0.7, "outer_atoms_move_out_from_slab_middle_A": {"Mg": -0.11, "In": -0.19}}, "ground_state": {"method": "r²SCAN", "program": "dft", "energy_above_hull_meV_per_atom": 0, "magnetic_order": "none"}, "notes_on_the_results": {"notes": ["Another cut of this face gives 0.75 J/m², as the mean of its two sides.", "Another cut of this face gives 0.71 J/m²."]}, "run_times": {"this_property": ["The learned potential PET-OMat, first guess at the structure, which DFT may not use (4 atoms): 8 s on 4 vCPUs (AMD EPYC).", "The learned potential PET-OMat, screening and relaxations of candidate slabs, 3 runs (at most 112 atoms): from 24 s (1 face) to 62 s (9 faces) on 16 vCPUs, summing to 2.1 min.", "r²SCAN relaxation in a fixed cell, 5 runs (cell with vacuum, 4 steps): from 10 s (24 atoms, 36 k-points) to 51 s (40 atoms, 30 k-points) on 16 vCPUs (AMD EPYC), summing to 2.4 min.", "r²SCAN single point, 5 runs (cell with vacuum): from 10 s (24 atoms, 81 k-points) to 62 s (40 atoms, 63 k-points) on 16 vCPUs (AMD EPYC), summing to 2.5 min.", "r²SCAN single point, 4 runs: from 13 s (4 atoms, 2,535 k-points) to 42 s (8 atoms, 1,323 k-points) on 4 vCPUs (AMD EPYC), summing to 98 s.", "Together these used 2.0 vCPU-hours.", "These runs were for 5 cuts of its faces together."]}}